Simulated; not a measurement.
{"series": "Knocking atoms off Si(110), with one H on each top Si atom, then modified (added HF: 4 in the cell, or 3.2 per nm²), along the normal", "what_changes": "the kicked atoms", "about": "These values are gathered from the members' own records, and the series may have further members that aren't given here. A pair of members is compared in the methods that have both. The methods disagree on it if two put it in opposite orders, each by more than any stated margin, and it's otherwise too close to tell if one is within that margin. Signs are counted likewise. A percentage is null where the mean size is within the margin. Agreement between methods doesn't show that they're right.", "quantities": [{"quantity": "the least kick that takes it off, in eV", "methods_and_checks": ["Molecular dynamics in r²SCAN in VASP, on few k-points, with each threshold found to within 3%. Where surfaces are compared, each has one site, chosen for its few bonds to the host, and beside a foreign atom if any is. It needn't be the easiest site. A group's atoms all get the same velocity, and the threshold for a recoil of just one of them could be quite different. A sample was searched again in other functionals. Three thresholds in r²SCAN were checked against electron-beam damage. A threshold's largest part is the energy to free an atom, which was checked by 24 elements' cohesive energies, without zero-point or spin–orbit terms. In r²SCAN those are a mean of 0.36 eV (6%) off, and the differences between elements 0.51 eV (25%), of which 94% have the right sign. The three thresholds meet the marks that were set beforehand, but those differences miss theirs, of 20%, so a comparison between elemental solids is rough."], "members": [{"member": "F from atom 72, with 1 bond to Si", "note": "F₃Si leaves. Its own record lists doubts.", "r²SCAN": 5.97}, {"member": "H from atom 88, with 1 bond to Si", "r²SCAN": 4.25}, {"member": "SiF₃ from atom 39, with 1 bond to Si", "r²SCAN": 5.44}, {"member": "SiH₂F from atom 65, with 1 bond to Si", "r²SCAN": 5.04}]}, {"quantity": "the frozen removal energy, in eV", "methods_and_checks": ["In VASP, on few k-points. The energy to take the kicked atoms far away with every atom frozen, theirs and the slab's, as single points on the r²SCAN structure. The slab and the free atoms are each neutral, and each the lowest that a few starting spins led to. The other methods start from r²SCAN's electronic states, and only rVV10 has long-range dispersion. Nothing relaxes, so it's more than a desorption energy. It can't be measured."], "members": [{"member": "F from atom 72, with 1 bond to Si", "note": "Its own record lists doubts.", "r²SCAN": 6.73, "r²SCAN+rVV10": 6.77, "PBEsol": 7.02, "RPBE": 6.4, "HSE06": 6.59}, {"member": "H from atom 88, with 1 bond to Si", "r²SCAN": 3.87, "r²SCAN+rVV10": 3.87, "PBEsol": 3.86, "RPBE": 3.71, "HSE06": 3.84}, {"member": "SiF₃ from atom 39, with 1 bond to Si", "r²SCAN": 3.24, "r²SCAN+rVV10": 3.44, "PBEsol": 3.3, "RPBE": 2.82, "HSE06": 3.2}, {"member": "SiH₂F from atom 65, with 1 bond to Si", "r²SCAN": 3.03, "r²SCAN+rVV10": 3.21, "PBEsol": 3.14, "RPBE": 2.65, "HSE06": 3.02}], "agreement": {"margin": 0.1, "all methods": {"on_each_member's_sign": {"agree": 4, "disagree": 0}, "on_each_pair's_order": {"agree": 6, "disagree": 0}}, "r²SCAN+rVV10 against r²SCAN": {"on_each_member's_sign": {"agree": 4, "disagree": 0}, "on_each_pair's_order": {"agree": 6, "disagree": 0}, "mean_difference": 0.105, "mean_absolute_difference_as_percent_of_the_mean_size": 2.5, "mean_absolute_difference_in_changes_between_members_as_percent_of_their_mean_size": 6.3}, "PBEsol against r²SCAN": {"on_each_member's_sign": {"agree": 4, "disagree": 0}, "on_each_pair's_order": {"agree": 6, "disagree": 0}, "mean_difference": 0.112, "mean_absolute_difference_as_percent_of_the_mean_size": 2.8, "mean_absolute_difference_in_changes_between_members_as_percent_of_their_mean_size": 8.1}, "RPBE against r²SCAN": {"on_each_member's_sign": {"agree": 4, "disagree": 0}, "on_each_pair's_order": {"agree": 6, "disagree": 0}, "mean_difference": -0.323, "mean_absolute_difference_as_percent_of_the_mean_size": 7.6, "mean_absolute_difference_in_changes_between_members_as_percent_of_their_mean_size": 7.1}, "HSE06 against r²SCAN": {"on_each_member's_sign": {"agree": 4, "disagree": 0}, "on_each_pair's_order": {"agree": 6, "disagree": 0}, "mean_difference": -0.055, "mean_absolute_difference_as_percent_of_the_mean_size": 1.3, "mean_absolute_difference_in_changes_between_members_as_percent_of_their_mean_size": 3.4}}}]}